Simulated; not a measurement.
{"formula": "Mn3Fe2O8", "space_group": "C2/m", "property": "magnetic ordering temperature, exchange couplings and magnons", "method": {"name": "r²SCAN linear response, with a classical Monte Carlo", "program": "The DFT code and UppASD 6.0.2", "known_error": "On insulators it came within a fifth of the measured ordering temperature for 10 of 16 in our first test, but within a quarter for only 3 of 11 in a second, where it gave 0.5 to 5 times the measured one."}, "notes": ["The spins are turned slightly, with all the electrons free to relax, and the energy is mapped on E = −Σ J e·e over pairs of unit vectors, so a positive J favours parallel spins.", "The response is on a k-mesh of 750 points, with 142 empty bands and a smearing of 0.1 eV.", "The response leaves out the U with which the crystal was relaxed.", "The Curie–Weiss temperature is much rougher than an ordering temperature, and can have the wrong sign where couplings compete.", "An element's sites are numbered as they come in the structure.", "The remaining notes are on the crystal's structure and ground state.", "In our tests on oxides, the gap in r²SCAN with a U missed measured ones by 0.5 eV on average, and was about as often too wide as too narrow.", "r²SCAN+U can choose the wrong magnetic order, or give one to a crystal that really has none."], "structure": {"cell": {"a": 9.936, "b": 5.691, "c": 4.916, "beta": 102.58}, "sites": [["Mn", "2a", 0, 0, 0], ["Mn", "4h", 0, 0.2553, 0.5], ["Fe", "4i", 0.2888, 0, 0.8884], ["O", "4i", 0.0998, 0, 0.3739], ["O", "4i", 0.3958, 0, 0.5984], ["O", "8j", 0.1135, 0.2263, 0.8698]], "relaxed_in": "r²SCAN+U (U = 1.7 eV on Mn and 2.5 eV on Fe)", "starting_structure": "a calculated one from the Alexandria database"}, "values": {"curie_temperature_K": null}, "ground_state": {"method": "r²SCAN+U", "program": "dft", "energy_above_hull_meV_per_atom": 73, "magnetic_order": "ferrimagnetic"}, "notes_on_the_results": {"notes": ["Since this calculation closes the gap, none of the figures below is given as a value.", "In this calculation it is a metal, although the ground state has a gap, so what follows are a metal's couplings and may be far from the insulator's. Its spins are Mn1 3.16, Mn2 3.13 and Fe 4.21 μB, with what they induce around them. The moment on O3 (0.10 μB) counts as induced, and not as a spin.", "The chief couplings in meV, each with the first atom's number of such neighbours and how their spins lie: Mn2–Mn2 −10.7 (1 at 2.79 Å, parallel), −7.0 (1 at 2.91 Å, parallel); Mn1–Mn2 +3.7 (4 at 2.85 Å, parallel); Mn1–Fe −5.2 (2 at 3.04 Å, opposed), −15.5 (4 at 3.51 Å, opposed); Fe–Fe +1.5 (2 at 3.20 Å, parallel); Mn2–Fe −9.4 (2 at 3.41 Å, opposed), −19.8 (2 at 3.43 Å, opposed), −28.2 (2 at 3.55 Å, opposed). They are chosen by strength, number and nearness, and the strongest left out is Fe–Fe +4.9 (1 at 6.54 Å, parallel).", "All of one atom's couplings add up to: Mn1 +117, Mn2 +116, Fe +174 meV. In such a sum each counts as positive where it favours this order. The model fades them out between 7 and 14 Å, and each sum is of the faded ones, though the chief couplings are given whole. In the model, parallel spins lie 131 meV per spin above this order, with the structure held.", "In the model this order is stable against every small turn, so no spiral, canting or other order lies lower.", "In a classical Monte Carlo (UppASD) it orders at 422 K, against 552 K in mean field. The Curie–Weiss temperature is −480 K. In a ferrimagnet the Curie–Weiss temperature describes only the susceptibility far above the transition, and says little about the transition itself.", "Magnons, by UppASD's linear spin-wave theory without anisotropy: their band is 91 meV wide, and the long waves' energy doesn't go as the square of their wavevector, so no stiffness is given for them. The higher magnons would be broadened by the electrons' spin flips.", "The remaining notes are on the crystal's structure and ground state.", "Another structure of this formula, one built by analogy with a form of Co₂Mn₃O₈, in space group Pmn2_1, lies 30 meV per atom below the crystal."]}, "run_times": {"this_property": ["r²SCAN single point (13 atoms, 120 k-points, spin-polarised, light settings): 73 s on 4 vCPUs (Intel Xeon).", "r²SCAN single point with exchange couplings (13 atoms, 750 k-points, spin-polarised): 2.7 h on 16 vCPUs (Intel Xeon).", "UppASD, classical Heisenberg Monte Carlo temperature scan with the model's ground state and spin waves (5 spins and 1,062 couplings per cell, supercells of some thousands of spins): 29 s on 16 vCPUs (AMD EPYC).", "Together these used 44 vCPU-hours."]}}